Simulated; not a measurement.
{"formula": "Hf2Ni3Cu2", "space_group": "C2/m", "property": "orbital make-up of the electronic states", "method": {"name": "r²SCAN, with Löwdin's projections of the states", "program": "our DFT code", "known_error": "In our tests on 61 crystals, our DFT code and VASP agreed within 0.05 eV on a centre and 1 point on a share nine times in ten, but another choice of orbitals often changes a share by 10 to 60% of itself, and typically moves a centre by 0.1 eV, or by 0.3 for an early metal's d and 0.7 for a metal's p."}, "notes": ["Our DFT code projects the states on free atoms' orbitals, made orthogonal by Löwdin's method, and our own script averages over energy, so counts and shares are approximate.", "A shell's centre is the mean energy of the middle 80% of its filled states, over all its element's atoms, and its marks are the means around their 10% and 90% points. Its count includes its share of the bonds, so a formally empty shell has one too.", "Energies are from the Fermi level, and states are counted down to −12 eV, or −17 for Hf 5d. A shell may have gaps between its marks, so its centre is a mean and needn't be a level. Weight in a distant band can pull a mark far out, and the centre too.", "Densities of states are of both spins, and are converged to about 5%, except beside narrow peaks and in dips. Those at the Fermi level are averaged over about 0.1 eV, so beside a steep edge they take in its tail.", "The rest of the states lies in shells that aren't named, such as most elements' outer s, or in no orbital, as between the atoms. Most metals' empty p shells aren't projected on, so their neighbours' counts and shares take in part of that weight.", "These states are calculated without spin–orbit coupling, which would split Hf 5d."], "values": {"filled_shells": {"Hf 5d": {"electrons_per_atom": 3.2, "centre_eV": -2.81, "lower_mark_eV": -5.2, "upper_mark_eV": -0.4}, "Ni 3d": {"electrons_per_atom": 8.9, "centre_eV": -2.24, "lower_mark_eV": -3.9, "upper_mark_eV": -0.9}, "Cu 3d": {"electrons_per_atom": 9.7, "centre_eV": -3.46, "lower_mark_eV": -4.5, "upper_mark_eV": -2.1}}, "states_at_the_fermi_level_per_eV_per_atom": 0.7, "mean_states_per_eV_per_atom_in_ranges_from_the_fermi_level": {"−1.5 to 0 eV": 1.02, "−0.3 to 0 eV": 0.7, "0 to 0.3 eV": 0.75, "0 to 1.5 eV": 0.63}, "shares_at_the_fermi_level_percent": {"Hf 5d": 39, "Ni 3d": 37, "Cu 3d": 7, "the rest": 18}, "states_at_the_fermi_level_per_eV_per_atom_of_its_element": {"Hf 5d": 0.95, "Ni 3d": 0.6, "Cu 3d": 0.16}}, "structure": {"cell": {"a": 8.569, "b": 3.891, "c": 6.257, "beta": 112.3}, "sites": [["Hf", "4i", 0.3594, 0, 0.2282], ["Ni", "2a", 0, 0, 0], ["Ni", "4i", 0.3543, 0, 0.807], ["Cu", "4i", 0.1232, 0, 0.433]], "relaxed_in": "r²SCAN", "starting_structure": "a calculated one from the Alexandria database"}, "ground_state": {"method": "r²SCAN", "program": "our DFT code", "energy_above_hull_meV_per_atom": 77, "magnetic_order": "none"}, "notes_on_the_results": {"notes": ["Within 1.5 eV of the Fermi level the density of states, per eV and atom and averaged over about 0.1 eV, is highest (1.93) at −1.20 eV. Within 1.5 eV of the Fermi level it is lowest (0.45) at the upper end of that range."]}, "run_times": {"this_property": ["Our DFT code, r²SCAN single point with density of states (7 atoms, 600 k-points, 4,332-point k-mesh for the density of states): 43 s on 16 vCPUs (AMD EPYC)."]}}